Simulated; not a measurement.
{"formula": "Y2RhZn2", "space_group": "C2/c", "property": "relaxed structure and formation energy", "method": {"name": "r²SCAN", "program": "dft", "known_error": "On alloys and other crystals with few anions or none in our tests, it missed measured formation enthalpies by 0.05 eV per atom and volumes by 1.5% on average. Its competing phases and elements may have used any of our builds. Put on one zero, their energies agreed within 0.13 meV per atom in nine of ten, but about one magnetic run in fifty ended in another state."}, "notes": ["A learned potential took the relaxation's first steps, and DFT finished it. No distortion of lower symmetry was looked for, except any that an order of spins or orbitals brings, so the crystal may be unstable against one.", "The hull is built from a list of measured and predicted phases of these elements, in the same method. Most of those were relaxed by a learned potential and then loosely by DFT, which in a few left the potential's cell as it was.", "In our tests the cohesive energies of 22 transition metals missed by 0.4 eV per atom on average, and a compound carries its elements' errors in proportion.", "The states at the Fermi level are averaged over about 0.1 eV.", "The formation energy is relative to hcp Y (ferromagnetic in r²SCAN, unlike the real metal; the moments lower that metal by about 40 meV per Y atom), fcc Rh and hcp Zn.", "Our list of phases has no other structure of this formula, so none was compared."], "values": {"formation_energy_eV_per_atom": -0.546, "energy_above_hull_meV_per_atom": 80, "cohesive_energy_eV_per_atom": 3.87, "band_gap_eV": 0.0, "states_at_fermi_level_per_eV_per_atom": 0.76, "unenhanced_sommerfeld_coefficient_mJ_per_K2_per_mol_of_atoms": 1.8, "density_g_per_cm3": 6.67, "volume_Å3_per_atom": 20.5, "magnetic_order": "none", "dimensions_of_bonding": 3, "is_polar": false, "nearest_neighbours_Å": {"Rh–Zn": 2.59, "Y–Rh": 2.89}, "neighbours": {"Y": "3 Rh (1 at 2.89, 1 at 2.91 and 1 at 3.46 Å), 6 Zn at 3.06 to 3.36 Å and 6 Y at 3.42 to 3.70 Å", "Rh": "4 Zn (2 at 2.59 and 2 at 2.65 Å) and 6 Y (2 at 2.89, 2 at 2.91 and 2 at 3.46 Å)", "Zn": "2 Rh at 2.59 and 2.65 Å, 2 Zn at 2.59 and 2.97 Å and 6 Y at 3.06 to 3.36 Å"}, "lowest_mixture_of_other_formulas": [{"formula": "YZn2", "space_group": "Imma", "share_of_atoms": 0.491, "formation_energy_eV_per_atom": -0.453, "structure_is_by_analogy": true}, {"formula": "Y2Rh2Zn", "space_group": "Immm", "share_of_atoms": 0.364, "formation_energy_eV_per_atom": -0.816, "structure_is_from": "OQMD"}, {"formula": "Y5Rh3", "space_group": "P4/ncc", "share_of_atoms": 0.145, "formation_energy_eV_per_atom": -0.737, "structure_is_by_analogy": true}], "energy_above_that_mixture_meV_per_atom": 80}, "structure": {"cell": {"a": 10.33, "b": 6.004, "c": 7.01, "beta": 109.42}, "sites": [["Y", "8f", 0.1598, 0.0902, 0.144], ["Rh", "4e", 0, 0.7419, 0.25], ["Zn", "8f", 0.096, 0.388, 0.4618]], "relaxed_in": "r²SCAN", "before_relaxation": {"source": "a calculated one from the Alexandria database", "space_group": "C2/c", "cell": {"a": 10.391, "b": 6.024, "c": 7.068, "beta": 109.57}, "sites": [["Y", "8f", 0.1603, 0.0921, 0.1419], ["Rh", "4e", 0, 0.7456, 0.25], ["Zn", "8f", 0.0983, 0.3858, 0.4621]]}}, "notes_on_the_results": {"notes": ["No lower state came from starting with parallel spins."]}, "run_times": {"relaxation_and_ground_state": ["The learned potential PET-MAD, first guess at the structure, which DFT may not use (10 atoms): 18 s on 4 vCPUs (AMD EPYC).", "r²SCAN single point, 2 runs (10 atoms): 14 s (180 k-points, light settings) and 20 s (48 k-points, spin-polarised) on 4 vCPUs (AMD EPYC).", "r²SCAN single point, 3 runs (10 atoms): from 5 s to 12 s (both of those: 180 k-points, spin-polarised, light settings) on 16 vCPUs (AMD EPYC), summing to 28 s.", "r²SCAN relaxation (10 atoms, 192 k-points, 8 steps): 18 s on 16 vCPUs (AMD EPYC).", "r²SCAN single point with band energies (10 atoms, 240 k-points, bands at 334 k-points): 16 s on 16 vCPUs (AMD EPYC).", "Together these used 20 vCPU-minutes."]}}